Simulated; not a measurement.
{"formula": "La2NiGa", "space_group": "P2_1/m", "property": "plasma frequency and Fermi velocity", "method": {"name": "r²SCAN", "program": "The DFT code and BoltzTraP2 26.3.1", "known_error": "In our tests on 28 metals, its plasma frequencies missed the measured ones by 13% in the median and were mostly too high, most of all in the magnets Fe and FeSn, at 1.7 and 2.6 times the measured."}, "notes": ["BoltzTraP2 interpolated the bands from 736 irreducible k-points. The sums over the Fermi surface are at 300 K, without spin–orbit coupling. The plasma frequency is Drude's, unscreened. All electrons are taken to have one mean free path λ, which isn't calculated. Correlations that make electrons heavier are left out."], "caution": "The crystal's structure or ground state is in some doubt; see the notes after the results.", "values": {"plasma_frequency_eV": 2.3, "rms_fermi_velocity_1e5_m_per_s": 2.54, "resistivity_times_mean_free_path_1e-16_ohm_m2": 25.9, "lowest_plasma_frequency_eV": 1.64, "highest_plasma_frequency_eV": 2.71, "resistivity_times_mean_free_path_along_best_axis_1e-16_ohm_m2": 20.8, "resistivity_times_mean_free_path_along_worst_axis_1e-16_ohm_m2": 44.8}, "structure": {"cell": {"a": 6.106, "b": 4.547, "c": 7.953, "beta": 112.17}, "sites": [["La", "2e", 0.1868, 0.25, 0.4348], ["La", "2e", 0.7401, 0.25, 0.9425], ["Ni", "2e", 0.2307, 0.25, 0.7776], ["Ga", "2e", 0.6125, 0.25, 0.2766]], "relaxed_in": "r²SCAN", "starting_structure": "a guess, made by putting other elements into a known structure and scaling its cell"}, "ground_state": {"method": "r²SCAN", "program": "dft", "energy_above_hull_meV_per_atom": 52, "magnetic_order": "none"}, "notes_on_the_results": {"notes": ["The plasma frequency is 2.71 eV at 3° from the normal to the bc plane, 2.43 along b and 1.64 at 3° from c, with a root mean square of 2.30. On their own k-mesh, these sums have 0.80 states per eV and atom at the Fermi level.", "The resistivity times λ is 20.8 × 10⁻¹⁶ Ω m² at 4° from the normal to the bc plane, 21.9 along b and 44.8 at 4° from c, with a harmonic mean of 25.9.", "The remaining notes are on the crystal's structure and ground state.", "The crystal's relaxation moved far from the starting structure.", "Started from a learned potential's guess instead, DFT relaxes the crystal into another form, with space group P2_1/m and 25.31 Å³ per atom, which is 5 meV per atom lower.", "Another structure of this formula, one from Alexandria in space group P2_1/m too but with its atoms arranged differently, lies 38 meV per atom below the crystal."]}, "run_times": {"this_property": ["r²SCAN single point with band energies, 5 runs (8 atoms, 240 k-points): from 6 s (bands at 104 k-points) to 80 s (bands at 320 k-points) on 16 vCPUs, summing to 2.0 min.", "BoltzTraP2, band interpolation and Boltzmann transport, 3 runs (8 atoms, 6 bands): from 3 s (104 irreducible k-points) to 5 s (736 irreducible k-points) on 4 vCPUs (Intel Xeon), summing to 11 s.", "Together these used 33 vCPU-minutes."]}}